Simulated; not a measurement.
{"material": "A free film of rutile (P4₂/mnm) TiO2 with (100) faces, 6 layers of cations thick, in a 2×2 cell, at its crystal's own lattice, with 5 × (H2O taken up) on each face of the cell", "series": ["A free film of rutile (P4₂/mnm) TiO2 with (100) faces, 6 layers of cations thick, in a 2×2 cell, at its crystal's own lattice, with n × (H2O taken up) on each face of the cell. What changes is the number n.", "A free film of rutile (P4₂/mnm) TiO2 with (100) faces, 6 layers of cations thick, in a 2×2 cell, at its crystal's own lattice, with both faces ended alike. What changes is the ending.", "A free film of a compound in the phase rutile (P4₂/mnm) with (100) faces, 6 layers of cations thick, in a 2×2 cell, at its crystal's own lattice, with 5 × (H2O taken up) on each face of the cell. What changes is the compound."], "method": "Plane-wave PAW DFT in VASP 6.6.1, with static nuclei and a 600 eV cutoff, on a neutral periodic film of Ti24O58H20 with 14 Å of vacuum and a dipole correction. It was cut from the crystal's r²SCAN+rVV10 structure (indexed on a cell of 4.584, 4.584 and 2.951 Å at 90.0°, 90.0° and 90.0°), with a face of 5.901 × 9.168 Å at 90.0°. Energies are on a 2×1 k-mesh that is shifted off Γ. Levels are on a 2×2 one with Γ, which can miss a band's edge, and so are HSE06's energies, as differences from r²SCAN+rVV10's. One-shot HSE06 is HSE06's energy and levels on r²SCAN+rVV10's orbitals, without self-consistency. There is no vibrational energy, substrate or electrode. The learned potential PET-MAD, with an electrostatic term of ours, relaxed 1144 arrangements of a face on 1 cut of the crystal, with the inside held, and then 48 whole films. It also relaxed 4 starts made from the forms that like films take at another thickness or strain, in a smaller cell or in a like compound. With steps from PET-MAD, r²SCAN+rVV10 relaxed 6 structures, and this is the lowest that keeps the phase. The others ended +0.01, +0.07, +0.47, +0.49 and +0.49 eV from it. No larger cell was searched, and no other phase unless this film or a like one fell into it. Its cations were cut only as they can be in the face's smallest cell. Every atom was free, with no symmetry. The other functionals' values are single points on that structure and on its crystal's. By our own marks, a film keeps its phase if at most a twentieth of its middle layers' bonds break, as few are new, and as vectors they lie within 0.35 Å of the crystal's on average. A bond that moves by over 1.2 Å counts as broken.", "known_errors": ["r²SCAN+rVV10's adsorption energies of water, with no vibrations, against 10 heats measured on oxides' powders: 39% off on average (our mark is 25%), and 10 are too large in size; the changes between them are 59% off (mark 50%), and 26 of 33 go the right way. This missed our marks.", "r²SCAN+rVV10's adsorption energies of water and ammonia, with no vibrations, against 6 from thermal desorption off single faces of TiO2 and MgO: 24% off on average (our mark is 25%), and 5 are too large in size; the changes between them are 40% off (mark 50%), and 6 of 6 go the right way. This met our marks.", "r²SCAN+rVV10's surface energies with water, against 7 measured on powders: 62% off on average (our mark is 25%), and 0 are too large in size; the changes between them are 92% off (mark 50%), and 13 of 17 go the right way. This missed our marks.", "The crystals' ionisation energies in HSE06, one-shot or self-consistent, against 9 from photoemission on oxides and GaN: 7% off on average (our mark is 10%), and 3 are too large in size; the changes between them are 71% off (mark 50%), and 24 of 27 go the right way. This missed our marks.", "A search with twice the effort, from another seed, found a lower form, by over 0.02 J/m², in 3 of 34 films with an ending or moved ions that keep their phase. The largest gain was 0.09 J/m², or 8% of their mean surface energy.", "The records give the forms so found, but a film with no such start may have missed as much.", "With hydrogen on the faces, the levels depend on which of several nearly tied arrangements is lowest. In 33 of our first 94 watered films with several forms, those within 0.1 eV of each other differed by over 0.5 eV in the vacuum's step, and by up to 1.9 eV, or 30% of an ionisation energy.", "In PBEsol, Quantum ESPRESSO's energies for each area differ from VASP's by 1.1% on average, in 82 of our bare films.", "On average over the 83 of our bare TiO2 films that had both, one-shot HSE06 differs from self-consistent HSE06 by 1.2% in the energy for each area, -0.04 eV (-0.4%) in the ionisation energy and +0.40 eV (+10.1%) in the gap.", "All these functionals put the anatase, brookite and α-PbO₂-type crystals under rutile, but calorimetry has the first two 27 and 7 meV per cation over it (Ranade et al., 2002), so comparisons of TiO2's phases are biased against rutile."], "doubts": ["Some of these results are doubtful; see the notes after them."], "thickness_at_the_crystal's_density_nm": 1.38, "r²SCAN+rVV10_phase": "Of the 72 bonds that its middle has as cut, it has broken 0, and it has made 0 new. As vectors they lie 0.08 Å from the crystal's. The coordination there is 5.9. So it keeps its phase.", "energies": {"about": "The film's energy over that of its crystal and the gases, for the area of its two faces, so it's their mean. The cell takes up 10 H2O, as free molecules at 0 K.", "surface_energy_J_per_m2": {"r²SCAN+rVV10": -0.469, "r²SCAN": -0.483, "PBEsol": -0.58, "LDA": -0.904, "one-shot HSE06": -0.343}, "the_compound's_usual_phase": "rutile (P4₂/mnm)", "the_film's_energy_over_that_phase's_crystal_and_the_gases_meV_per_cation": {"r²SCAN+rVV10": -132.1, "r²SCAN": -135.9, "PBEsol": -163.3, "LDA": -254.3, "one-shot HSE06": -96.5}, "coverage": "9.24 × (H2O taken up) per nm²", "energy_of_the_change_from_the_bare_film_eV": {"for": "each (H2O taken up)", "r²SCAN+rVV10": -1.103, "r²SCAN": -0.948, "PBEsol": -0.941, "LDA": -1.335, "one-shot HSE06": -0.739, "methods_agree_on_the_sign": "yes"}}, "r²SCAN+rVV10_stress": {"about": "The film's stress beyond its crystal's, as the mean of its two faces. It's positive where a face would shrink, and x is along the cell's first axis.", "surface_stress_N_per_m": {"xx": 1.37, "yy": -0.93, "xy": 0.0}}, "levels_eV": {"the_top's_vacuum_over_the_bottom's": {"r²SCAN+rVV10": 0.01, "r²SCAN": 0.01, "PBEsol": 0.01, "LDA": 0.01}, "about_the_edges": "Against the vacuum beside each face. The film's own edges are its last filled and first empty levels, wherever in the film they lie. The crystal's edges are those of the bulk, placed by the mean potential at the middle layers' cations, so they leave out surface states and confinement.", "the_film's_own_edges": {"r²SCAN+rVV10": {"top": {"ionisation_energy": 6.47, "electron_affinity": 3.96}, "bottom": {"ionisation_energy": 6.47, "electron_affinity": 3.95}, "gap": 2.51}, "one-shot HSE06": {"top": {"ionisation_energy": 7.17, "electron_affinity": 3.04}, "bottom": {"ionisation_energy": 7.16, "electron_affinity": 3.04}, "gap": 4.12}}, "the_crystal's_edges": {"r²SCAN+rVV10": {"top": {"ionisation_energy": 6.31, "electron_affinity": 4.11}, "bottom": {"ionisation_energy": 6.3, "electron_affinity": 4.1}, "gap": 2.2}, "one-shot HSE06": {"top": {"ionisation_energy": 7.0, "electron_affinity": 3.18}, "bottom": {"ionisation_energy": 6.99, "electron_affinity": 3.17}, "gap": 3.81}}, "change_in_the_crystal's_ionisation_energy_from_the_bare_film_as_the_faces'_mean": {"r²SCAN+rVV10": -1.37, "one-shot HSE06": -1.38, "methods_agree_on_the_sign": "yes"}}, "r²SCAN+rVV10_structure": {"about": "Coordinations are Hoppe's effective ones, with their weighted bond lengths. An anion's charge is Bader's, with its hydrogens'. A face's anions are those down to 1.2 Å under its outer layer of cations.", "space_group_within_0.05_A": "P1", "its_cut_leaves_two_like_faces": true, "the_crystal": {"coordination": 6.0, "bond_A": 1.954, "bader_charge_e": 2.37, "anions": ["16 O on 3 cations at 1.95 Å, -1.18 e"]}, "layers_of_cations_from_the_top": {"coordination": [5.3, 5.8, 5.9, 5.9, 5.8, 5.3], "bond_A": [1.934, 1.946, 1.95, 1.951, 1.946, 1.934], "bader_charge_e": [2.32, 2.36, 2.36, 2.36, 2.36, 2.32]}, "spacings_between_them_A": [2.262, 2.326, 2.273, 2.326, 2.262], "their_changes_from_the_crystal's_percent": [-1.3, 1.5, -0.8, 1.5, -1.3], "each_face's_anions_and_any_foreign_ones_inside": {"top": ["4 O on 2 cations at 1.88 Å, -1.14 e", "4 O on 3 cations at 1.97 Å, -1.20 e", "1 OH2 on 0 cations, +0.02 e", "4 OH2 on 1 cation at 2.22 Å, +0.02 e"], "bottom": ["4 O on 2 cations at 1.88 Å, -1.14 e", "4 O on 3 cations at 1.97 Å, -1.20 e", "1 OH2 on 0 cations, +0.02 e", "4 OH2 on 1 cation at 2.21 Å, +0.02 e"]}, "cell_A": [[5.901, 0.0, 0.0], [0.0, 9.168, 0.0], [0.0, 0.0, 32.9]], "fractional_positions": {"H": "0.5838 0.8075 0.7866; 0.4902 0.7021 0.7551; 0.3068 0.8646 0.7479; 0.1524 0.3662 0.7441; 0.5843 0.4390 0.7258; 0.9223 0.9421 0.7239; 0.3155 0.9998 0.7176; 0.1746 0.5028 0.7166; 0.6757 0.9974 0.7156; 0.8222 0.4996 0.7146; 0.9288 0.2496 0.2853; 0.0752 0.7472 0.2841; 0.5768 0.2528 0.2832; 0.4355 0.7496 0.2823; 0.8287 0.6917 0.2759; 0.1670 0.1893 0.2741; 0.5984 0.1163 0.2557; 0.4444 0.6144 0.2519; 0.2612 0.4519 0.2449; 0.1672 0.5573 0.2134", "O": "0.4470 0.7559 0.7796; 0.2505 0.4109 0.7241; 0.2350 0.9088 0.7233; 0.7420 0.4100 0.7222; 0.7641 0.9097 0.7219; 0.4999 0.6678 0.7015; 0.0032 0.1697 0.7014; 0.5001 0.1596 0.7011; 0.0010 0.6583 0.7008; 0.4986 0.3642 0.6490; 0.5004 0.8650 0.6490; 0.0002 0.3653 0.6488; 0.0022 0.8630 0.6486; 0.7518 0.1084 0.6314; 0.7491 0.6091 0.6312; 0.2515 0.6093 0.6311; 0.2499 0.1087 0.6311; 0.7505 0.4070 0.5780; 0.7503 0.9072 0.5780; 0.2500 0.4072 0.5780; 0.2514 0.9073 0.5779; 0.5006 0.1578 0.5618; 0.0004 0.6580 0.5617; 0.0005 0.1574 0.5617; 0.5005 0.6575 0.5616; 0.0003 0.3549 0.5078; 0.5007 0.3550 0.5078; 0.0005 0.8551 0.5078; 0.5005 0.8550 0.5078; 0.2504 0.6049 0.4920; 0.2506 0.1051 0.4920; 0.7505 0.1051 0.4920; 0.7507 0.6050 0.4920; 0.2506 0.4074 0.4382; 0.7506 0.9074 0.4381; 0.7506 0.4079 0.4380; 0.2505 0.9079 0.4380; 0.4998 0.6573 0.4219; 0.0009 0.6571 0.4218; 0.5011 0.1571 0.4218; 0.0007 0.1570 0.4217; 0.5013 0.8585 0.3687; 0.4996 0.3591 0.3687; 0.0020 0.3589 0.3686; 0.9993 0.8583 0.3684; 0.7490 0.6129 0.3512; 0.7509 0.1151 0.3510; 0.2506 0.6149 0.3509; 0.2527 0.1140 0.3507; 0.7501 0.4081 0.2990; 0.2512 0.9095 0.2986; 0.2513 0.4176 0.2983; 0.7481 0.9197 0.2983; 0.9869 0.6594 0.2779; 0.0094 0.1601 0.2777; 0.5162 0.6586 0.2766; 0.5008 0.1609 0.2757; 0.3041 0.5057 0.2203", "Ti": "0.7545 0.2432 0.6749; 0.7492 0.7442 0.6743; 0.2494 0.7457 0.6732; 0.2523 0.2437 0.6731; 0.5011 0.4968 0.6056; 0.0002 0.4977 0.6050; 0.9996 0.9975 0.6050; 0.5018 0.9981 0.6049; 0.2510 0.7484 0.5346; 0.2507 0.2486 0.5346; 0.7505 0.2487 0.5343; 0.7500 0.7473 0.5342; 0.0004 0.9982 0.4656; 0.0012 0.4976 0.4653; 0.5004 0.9985 0.4653; 0.4998 0.4986 0.4652; 0.2495 0.7484 0.3948; 0.7513 0.2474 0.3948; 0.7515 0.7475 0.3947; 0.2502 0.2463 0.3942; 0.4993 0.9936 0.3266; 0.5019 0.4955 0.3266; 0.0021 0.4941 0.3256; 0.9970 0.9931 0.3248"}}, "notes_on_the_results": {"doubts": ["Some of its molecules are on no cation, and can turn at little cost, so its levels and the vacuum's step are those of just one of many nearly tied arrangements."]}, "run_times": ["a crystal's r²SCAN+rVV10 relaxation in VASP, with steps from PET-MAD (6 atoms): 218 s on 8 vCPUs (AMD EPYC).", "a search of the faces with the learned potential PET-MAD, 5 runs (18 to 102 atoms): 155 to 1,405 s each on 16 vCPUs (AMD EPYC, Intel Xeon).", "a film's r²SCAN+rVV10 relaxation in VASP, with steps from PET-MAD (18 atoms): 491 s on 8 vCPUs (Intel Xeon).", "a film's r²SCAN+rVV10 relaxation in VASP, with steps from PET-MAD, 11 runs (102 atoms): 691 to 2,518 s each on 32 vCPUs (AMD EPYC, Intel Xeon).", "relaxations with the learned potential PET-MAD, 2 runs (102 atoms): 47 to 126 s each on 8 vCPUs (AMD EPYC, Intel Xeon).", "a film's single points in VASP, in r²SCAN+rVV10, r²SCAN, PBEsol and the LDA, with Bader's charges by critic2 (102 atoms): 2,119 s on 32 vCPUs (AMD EPYC).", "a film's one-shot HSE06 single point in VASP, after one in r²SCAN+rVV10 (102 atoms): 2,634 s on 32 vCPUs (AMD EPYC).", "a crystal's single points in VASP, in r²SCAN+rVV10, r²SCAN, PBEsol and the LDA, with Bader's charges by critic2, 3 runs (6 to 24 atoms): 78 to 435 s each on 8 vCPUs (AMD EPYC, Intel Xeon).", "a crystal's one-shot HSE06 single point in VASP, after one in r²SCAN+rVV10 (24 atoms): 330 s on 16 vCPUs (Intel Xeon).", "a crystal's one-shot HSE06 single point in VASP, after one in r²SCAN+rVV10, 2 runs (6 atoms): 182 to 351 s each on 8 vCPUs (AMD EPYC).", "a film's single points in VASP, in r²SCAN+rVV10, r²SCAN, PBEsol and the LDA, with Bader's charges by critic2 (18 atoms): 339 s on 8 vCPUs (AMD EPYC).", "a film's one-shot HSE06 single point in VASP, after one in r²SCAN+rVV10 (18 atoms): 301 s on 16 vCPUs (AMD EPYC).", "a film's HSE06 single point in VASP, after one in r²SCAN+rVV10 (18 atoms): 3,705 s on 32 vCPUs (AMD EPYC).", "a crystal's HSE06 single point in VASP, after one in r²SCAN+rVV10 (6 atoms): 1,736 s on 16 vCPUs (AMD EPYC).", "a molecule's r²SCAN+rVV10 relaxation in VASP, and its single points in the other functionals (3 atoms): 457 s on 16 vCPUs (AMD EPYC)."]}